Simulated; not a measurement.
{"formula": "LiTbP4O12", "space_group": "C2/c", "property": "elastic stiffness", "method": {"name": "r²SCAN, from the stresses under strains of about 1% with the atoms relaxed, at 0 K", "program": "our DFT code", "known_error": "In our tests of r²SCAN on semiconductors and insulators without moments, the bulk modulus was typically 6% from the measured one (167 crystals), and the shear modulus 4%, mostly too high (57)."}, "notes": ["The constants are the independent ones, in Voigt's notation, with x along a and y in the plane of a and b.", "The first three moduli are a polycrystal's, as Hill's means of Reuss's and Voigt's bounds, and they give the sound speeds and the Debye temperature. The hydrostatic bulk modulus is a single crystal's, in the limit of zero pressure. The minimum conductivity is Cahill's estimate of what vibrations alone would carry in the same solid fully disordered, at high temperature, and isn't the crystal's.", "An elastically stable crystal can still have unstable vibrations.", "With 4f held in the core, any softening from those electrons' order or their response to a strain is left out. In our tests on 19 such crystals of trivalent lanthanides, eight of them elements, the bulk modulus was typically 4% from the measured one.", "The remaining notes are on the crystal's structure and ground state.", "Tb is calculated as trivalent, with its 4f electrons held in the core, so their moment and levels are left out. Its PAW file is pslibrary's, regenerated with an added f projector that was set by agreement with VASP.", "Tb's filled 4f level can really lie above the anions' bands, and narrow the gap greatly.", "The gap in r²SCAN is usually too narrow, unless a real 4f level lies inside it."], "structure": {"cell": {"a": 16.279, "b": 7.021, "c": 9.6, "beta": 126.14}, "sites": [["Li", "4e", 0, 0.2064, 0.25], ["Tb", "4e", 0, 0.7033, 0.25], ["P", "8f", 0.1374, 0.9471, 0.6602], ["P", "8f", 0.1463, 0.3493, 0.5969], ["O", "8f", 0.0648, 0.0032, 0.2025], ["O", "8f", 0.0704, 0.4147, 0.4161], ["O", "8f", 0.113, 0.2172, 0.0439], ["O", "8f", 0.1283, 0.3847, 0.7295], ["O", "8f", 0.1568, 0.1245, 0.5802], ["O", "8f", 0.2449, 0.079, 0.3428]], "relaxed_in": "r²SCAN", "starting_structure": "a measured one from the Crystallography Open Database"}, "values": {"bulk_modulus_GPa": 61.2, "shear_modulus_GPa": 38.5, "young_modulus_GPa": 95.4, "poisson_ratio": 0.24, "elastically_stable": true, "elastic_constants_GPa": {"C11": 134, "C12": 13.1, "C13": 38.9, "C22": 140, "C23": 36.2, "C33": 114, "C44": 37.3, "C55": 38.8, "C66": 26.0, "C15": 11.0, "C25": 5.5, "C35": 15.0, "C46": 4.1}, "density_g_per_cm3": 3.61, "hydrostatic_bulk_modulus_GPa": 59.8, "bulk_modulus_bounds_GPa": [59.8, 62.7], "shear_modulus_bounds_GPa": [36.6, 40.4], "universal_anisotropy_index": 0.57, "bulk_over_shear_modulus": 1.59, "young_moduli_along_x_y_z_GPa": [119, 128, 92.0], "linear_compressibilities_along_x_y_z_per_TPa": [5.66, 5.3, 5.76], "longitudinal_sound_speed_km_per_s": 5.58, "transverse_sound_speed_km_per_s": 3.26, "mean_sound_speed_km_per_s": 3.62, "debye_temperature_K": 467, "minimum_lattice_thermal_conductivity_W_per_m_K": 1.3}, "ground_state": {"method": "r²SCAN", "program": "our DFT code", "energy_above_hull_meV_per_atom": 0, "magnetic_order_without_4f_moments": "none"}, "run_times": {"this_property": ["Our DFT code, r²SCAN relaxation in a fixed cell for the elastic constants, 9 runs (36 atoms, 45 k-points): from 13 s (2 steps) to 85 s (8 steps) on 16 vCPUs (AMD EPYC), summing to 6.1 min."]}}